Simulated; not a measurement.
{"formula": "LaYGa6", "space_group": "P-6m2", "property": "plasma frequency and Fermi velocity", "method": {"name": "r²SCAN", "program": "The DFT code and BoltzTraP2 26.3.1", "known_error": "In our tests on 28 metals, its plasma frequencies missed the measured ones by 13% in the median and were mostly too high, most of all in the magnets Fe and FeSn, at 1.7 and 2.6 times the measured."}, "notes": ["BoltzTraP2 interpolated the bands from 660 irreducible k-points. The sums over the Fermi surface are at 300 K, without spin–orbit coupling. The plasma frequency is Drude's, unscreened. All electrons are taken to have one mean free path λ, which isn't calculated. Correlations that make electrons heavier are left out."], "structure": {"cell": {"a": 6.477, "c": 4.5}, "sites": [["La", "1a", 0, 0, 0], ["Y", "1d", "1/3", "2/3", 0.5], ["Ga", "3j", 0.5236, 0.4764, 0], ["Ga", "3k", 0.8053, 0.1947, 0.5]], "relaxed_in": "r²SCAN", "starting_structure": "a calculated one from the Open Quantum Materials Database"}, "values": {"plasma_frequency_eV": 4.03, "rms_fermi_velocity_1e5_m_per_s": 6.83, "resistivity_times_mean_free_path_1e-16_ohm_m2": 22.1, "lowest_plasma_frequency_eV": 3.07, "highest_plasma_frequency_eV": 5.47, "resistivity_times_mean_free_path_along_best_axis_1e-16_ohm_m2": 12.4, "resistivity_times_mean_free_path_along_worst_axis_1e-16_ohm_m2": 36.1}, "ground_state": {"method": "r²SCAN", "program": "dft", "energy_above_hull_meV_per_atom": 35, "magnetic_order": "none"}, "notes_on_the_results": {"notes": ["The plasma frequency is 3.07 eV in the ab plane and 5.47 along c, with a root mean square of 4.03. On their own k-mesh, these sums have 0.27 states per eV and atom at the Fermi level.", "The resistivity times λ is 36.1 × 10⁻¹⁶ Ω m² in the ab plane and 12.4 along c, with a harmonic mean of 22.1."]}, "run_times": {"this_property": ["r²SCAN single point with band energies, 2 runs (8 atoms, 324 k-points): 16 s (bands at 48 k-points) and 24 s (bands at 112 k-points) on 4 vCPUs (AMD EPYC).", "r²SCAN single point with band energies, 5 runs (8 atoms, 324 k-points): from 9 s (bands at 320 k-points) to 18 s (bands at 660 k-points) on 16 vCPUs (AMD EPYC), summing to 74 s.", "BoltzTraP2, band interpolation and Boltzmann transport, 4 runs (8 atoms, 5 bands): from 7 s (48 irreducible k-points) to 11 s (112 irreducible k-points) on 4 vCPUs (Intel Xeon), summing to 37 s.", "Together these used 25 vCPU-minutes."]}}